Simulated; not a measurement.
{"formula": "ScB12", "space_group": "Fm-3m", "property": "core-level binding energy in X-ray photoemission", "of": {"line": "B 1s"}, "method": {"name": "HSE06 without the valence electrons' spin–orbit coupling, with a core electron lifted to the Fermi level on one atom in a supercell of 104 atoms, and the valence electrons relaxed (ΔSCF)", "program": "dft", "known_error": "In our tests without moments, this calculation in HSE06 missed 25 measured lines of B to Ti by 0.45 eV on average, mostly on the low side."}, "notes": ["The energies are the calculation's own, with no measured line to set their scale. In the supercell, the DFT code's search for a lower state of the electrons was off. Satellites, vibrations and surfaces are left out."], "values": {"binding_energy_from_the_fermi_level_eV": 187.14, "counted_from": "the Fermi level"}, "structure": {"cell": {"a": 7.4}, "sites": [["Sc", "4a", 0, 0, 0], ["B", "48i", 0.5, 0.1693, 0.1693]], "relaxed_in": "r²SCAN", "starting_structure": "a measured one from the Crystallography Open Database"}, "ground_state": {"method": "r²SCAN", "program": "dft", "energy_above_hull_meV_per_atom": 0, "magnetic_order": "none"}, "notes_on_the_results": {"notes": ["The same calculation in plain r²SCAN gives 187.39 eV. Part of that difference is the core's own, and alike in all of the element's crystals.", "The energies include −0.06 eV, by which a finer search of the k-points moves their zero in the ground state's own functional."]}, "run_times": {"this_property": ["HSE06 single point (13 atoms, 6×6×6 k-mesh): 17 s on 16 vCPUs (AMD EPYC).", "HSE06 ΔSCF core-level binding energy from a ground state and a spin-polarised core-hole run (104 atoms, 3×3×3 k-mesh): 21 min on 32 vCPUs (AMD EPYC).", "r²SCAN single point (13 atoms, 6×6×6 k-mesh): 5 s on 4 vCPUs (AMD EPYC).", "r²SCAN ΔSCF core-level binding energy from a ground state and a spin-polarised core-hole run (104 atoms, 3×3×3 k-mesh): 82 s on 16 vCPUs (AMD EPYC).", "Together these used 12 vCPU-hours."]}}